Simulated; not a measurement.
{"formula": "Ca3Si4", "space_group": "P6_3/m", "property": "Bader charges", "method": {"name": "r²SCAN, with Bader's analysis of the density", "program": "our DFT code", "known_error": "In our tests on over 100 crystals, our DFT code's and VASP's mean charges of an element differed by 0.01 e in the median, and by about 0.3 e at most, in perchlorates, where our DFT code's match a calculation with all the electrons."}, "notes": ["Sites are numbered by element in the order of the structure's list, and are given only where an element's atoms differ by 0.05 e or more.", "A Bader charge is not an oxidation state: in a salt it's usually smaller, and in an alloy it also counts how the atoms share the space.", "Our own script averages the atoms' charges, and gives any maximum of the density on a bond between two like atoms of a non-metal or metalloid to those atoms."], "caution": "The crystal's structure or ground state is in some doubt; see the notes after the results.", "structure": {"cell": {"a": 8.529, "c": 14.89}, "sites": [["Ca", "2a", 0, 0, 0.25], ["Ca", "2b", 0, 0, 0], ["Ca", "2c", "1/3", "2/3", 0.25], ["Ca", "12i", 0.0939, 0.4215, 0.5972], ["Si", "2d", "2/3", "1/3", 0.25], ["Si", "4f", "1/3", "2/3", 0.0579], ["Si", "6h", 0.3824, 0.0562, 0.25], ["Si", "12i", 0.0911, 0.3548, 0.1105]], "relaxed_in": "r²SCAN", "starting_structure": "a calculated one from the Materials Project"}, "values": {"mean_charges_e": {"Ca": 1.36, "Si": -1.02}, "charges_of_unlike_sites_e": {"Si1": -0.96, "Si2": -0.83, "Si3": -0.84, "Si4": -1.18}, "mean_basin_volumes_Å3": {"Ca": 14.4, "Si": 28.3}}, "ground_state": {"method": "r²SCAN", "program": "our DFT code", "energy_above_hull_meV_per_atom": 0, "magnetic_order": "none"}, "notes_on_the_results": {"notes": ["The remaining notes are on the crystal's structure and ground state.", "Learned potentials relaxed some other structures of this formula and put them higher, and DFT didn't calculate them, so one may still be lower.", "In r²SCAN, a gap as narrow as this crystal's is often half the real one, or less."]}, "run_times": {"this_property": ["Our DFT code, r²SCAN single point with Bader charges (42 atoms, 75 k-points): 18 s on 16 vCPUs (AMD EPYC)."]}}